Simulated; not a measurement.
{"formula": "AgVO(AsO4)", "space_group": "C2/c", "property": "orbital make-up of the electronic states", "method": {"name": "r²SCAN+U (U = 1 eV on V), with Löwdin's projections of the states", "program": "our DFT code", "known_error": "In our tests on eleven compounds of Cr to Ni, VASP's U, which acts on other orbitals than our DFT code's, gave the d states 1 to 9 points more of the valence edge, in one made the lowest empty state another band's, and moved the d states' centre up by up to 0.4 eV and the anion's p down by up to 0.6 in the five where those were compared, while another choice of orbitals often changes a share by 10 to 60% of itself."}, "notes": ["Our DFT code projects the states on free atoms' orbitals, made orthogonal by Löwdin's method, and our own script averages over energy, so counts and shares are approximate.", "A shell's centre is the mean energy of the middle 80% of its filled states, over all its element's atoms, and its marks are the means around their 10% and 90% points. Its count includes its share of the bonds, so a formally empty shell has one too.", "What a shell has below the lowest energy that is counted, as in the 2s bands of N, O and F, is left out, so its count can be short.", "Energies are from the valence-band top, and states are counted down to −12 eV, or −17 for As 4s. A shell may have gaps between its marks, so its centre is a mean and needn't be a level. Weight in a distant band can pull a mark far out, and the centre too.", "The U lowers the filled states of the shell that it acts on and raises the empty ones, so these figures depend on its size.", "The shares of the highest filled and the lowest empty state are means over any states that are degenerate with them. Those within 0.3 eV can differ, since a flatter band nearby can outweigh that state.", "The rest of the states lies in shells that aren't named, such as most elements' outer s, or in no orbital, as between the atoms. Most metals' empty p shells aren't projected on, so their neighbours' counts and shares take in part of that weight.", "The remaining notes are on the crystal's structure and ground state.", "r²SCAN+U can choose the wrong magnetic order, or give one to a crystal that really has none.", "A U can give moments to a compound with one d electron that really has none, as it does the metal SrVO₃, and VO₂, whose ions really pair."], "caution": "The crystal's structure or ground state is in some doubt; see the notes after the results.", "values": {"filled_shells": {"Ag 4d": {"electrons_per_atom": 9.9, "centre_eV": -1.16, "lower_mark_eV": -3.2, "upper_mark_eV": -0.3}, "V 3d": {"electrons_per_atom": 2.9, "centre_eV": -3.43, "lower_mark_eV": -6.4, "upper_mark_eV": -0.3}, "As 4s": {"electrons_per_atom": 0.5, "centre_eV": -9.81, "lower_mark_eV": -10.0, "upper_mark_eV": -8.3}, "As 4p": {"electrons_per_atom": 1.2, "centre_eV": -6.15, "lower_mark_eV": -6.8, "upper_mark_eV": -3.2}, "O 2p": {"electrons_per_atom": 4.9, "centre_eV": -3.87, "lower_mark_eV": -6.8, "upper_mark_eV": -1.5}}, "shares_within_0.3_eV_of_the_valence_band_top_percent": {"Ag 4d": 54, "O 2p": 30, "V 3d": 13, "the rest": 2}, "shares_within_0.3_eV_of_the_conduction_band_bottom_percent": {"V 3d": 83, "O 2p": 14, "Ag 4d": 1, "As 4p": 1, "the rest": 1}, "shares_of_the_highest_filled_state_percent": {"Ag 4d": 65, "O 2p": 33, "V 3d": 1, "the rest": 2}, "shares_of_the_lowest_empty_state_percent": {"V 3d": 84, "O 2p": 10, "Ag 4d": 2, "As 4s": 1, "As 4p": 1, "the rest": 2}}, "structure": {"cell": {"a": 6.691, "b": 8.902, "c": 7.015, "beta": 113.73}, "sites": [["Ag", "4e", 0, 0.3289, 0.25], ["V", "4a", 0, 0, 0], ["As", "4e", 0, 0.6864, 0.25], ["O", "4e", 0, 0.0547, 0.25], ["O", "8f", 0.1081, 0.2047, 0.6161], ["O", "8f", 0.1913, 0.4282, 0.9176]], "relaxed_in": "r²SCAN+U (U = 1 eV on V)", "starting_structure": "a calculated one from the Alexandria database"}, "ground_state": {"method": "r²SCAN+U", "program": "our DFT code", "energy_above_hull_meV_per_atom": 14, "magnetic_order": "antiferromagnetic", "kind_of_order_is_decided_in_this_method": false}, "notes_on_the_results": {"notes": ["The remaining notes are on the crystal's structure and ground state.", "The crystal lies 14 meV per atom above another structure of this formula, one built by analogy with a form of NaVAsO₅, in space group P2_1/c.", "The magnetic order is undecided, since the lowest states are too close to rank with confidence.", "The electrons with a U may settle in several states, and this is the lowest that a search found in this cell."]}, "run_times": {"this_property": ["Our DFT code, r²SCAN+U single point with density of states (32 atoms, 100 k-points, 567-point k-mesh for the density of states, spin-polarised): 5.5 min on 16 vCPUs (AMD EPYC)."]}}